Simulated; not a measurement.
{"formula": "Ti4Ta2Au3C3", "space_group": "C2/c", "property": "Mössbauer parameters", "of": {"nucleus": "197Au"}, "method": {"name": "r²SCAN", "program": "dft", "known_error": "Those of linear gold(I) were 11 to 38% too small, and those of square-planar gold(III) up to 1.9 mm/s off, most of all where the measured one is near zero."}, "notes": ["Spin–orbit coupling is left out, which can move the gradients at and beside Ta and Au. In our tests it moved some heavy elements' by next to nothing, and Bi's in Bi₂Se₃ by over half.", "The line was fitted to shifts from −1.47 to +2.45 mm/s, so one outside that range may be further off."], "values": {"sites": {"Au1": {"isomer_shift_mm_per_s": null, "quadrupole_splitting_mm_per_s": -4.51, "Vzz_1e21_V_per_m2": -42.5, "asymmetry": 0.0, "Vzz_axis": "at 38° to its shortest bond (to Ti)"}, "Au2": {"isomer_shift_mm_per_s": null, "quadrupole_splitting_mm_per_s": -4.54, "Vzz_1e21_V_per_m2": -42.8, "asymmetry": 0.01, "Vzz_axis": "at 38° to its shortest bond (to Ti)"}}}, "structure": {"cell": {"a": 9.268, "b": 5.353, "c": 14.022, "beta": 102.72}, "sites": [["Ti", "8f", 0.1117, 0.0811, 0.0853], ["Ti", "8f", 0.2205, 0.0845, 0.4147], ["Ta", "8f", 0.0554, 0.4156, 0.9132], ["Au", "4e", 0, 0.9232, 0.25], ["Au", "8f", 0.1693, 0.4141, 0.2491], ["C", "4c", 0.25, 0.25, 0], ["C", "8f", 0.0835, 0.2497, 0.5]], "relaxed_in": "r²SCAN", "starting_structure": "a calculated one from the Open Quantum Materials Database"}, "ground_state": {"method": "r²SCAN", "program": "dft", "energy_above_hull_meV_per_atom": 51, "magnetic_order": "none"}, "notes_on_the_results": {"notes": ["The parameters are for atoms at rest. Velocities are for the γ ray of 77.3 keV. The splitting has the sign of eQVzz, for the ground level's tabulated quadrupole moment Q of +547 mb (Stone, IAEA, INDC(NDS)-0833, 2021). A site's number counts its element's sites in the structure's order.", "At Au1 the isomer shift comes out as +4.16 mm/s.", "At Au2 the isomer shift comes out as +4.13 mm/s.", "By Löwdin's projections in the DFT code, Au1's d orbitals hold 9.58 electrons, and dxy + dx²−y² − (dxz + dyz)/2 − dz² is +0.08, with z along the axis of Vzz; Au2's d orbitals hold 9.58 electrons, and dxy + dx²−y² − (dxz + dyz)/2 − dz² is +0.08, with z along the axis of Vzz. These counts move charge from anions to cations, so they compare only between sites with like neighbours, and to about 0.03 electron. A positive imbalance makes Vzz more positive, but uneven p orbitals, which aren't counted, often outweigh it.", "The isomer shift is against a source in Pt, from the density at the nucleus by a straight line that is fitted to the measured shifts of 12 sites. It misses those by nearly a fifth of their range, so the shift isn't given as a value."]}, "run_times": {"this_property": ["r²SCAN single point with electric field gradients (24 atoms, 576 k-points): 73 s on 16 vCPUs (Intel Xeon).", "r²SCAN single point with electric field gradients on a coarser k-mesh as a check (24 atoms, 300 k-points): 95 s on 4 vCPUs (Intel Xeon).", "r²SCAN single point (24 atoms, 300 k-points): 87 s on 16 vCPUs (Intel Xeon).", "Together these used 49 vCPU-minutes."]}}